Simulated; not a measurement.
{"formula": "Nb2Ni5Te6", "space_group": "P-1", "property": "orbital make-up of the electronic states", "method": {"name": "r²SCAN, with Löwdin's projections of the states", "program": "our DFT code", "known_error": "In our tests on 61 crystals, our DFT code and VASP agreed within 0.05 eV on a centre and 1 point on a share nine times in ten, but another choice of orbitals often changes a share by 10 to 60% of itself, and typically moves a centre by 0.1 eV, or by 0.3 for an early metal's d and 0.7 for a metal's p."}, "notes": ["Our DFT code projects the states on free atoms' orbitals, made orthogonal by Löwdin's method, and our own script averages over energy, so counts and shares are approximate.", "A shell's centre is the mean energy of the middle 80% of its filled states, over all its element's atoms, and its marks are the means around their 10% and 90% points. Its count includes its share of the bonds, so a formally empty shell has one too.", "Energies are from the Fermi level, and states are counted down to −12 eV, or −17 for Nb 4d, Te 5s and Te 5p. A shell may have gaps between its marks, so its centre is a mean and needn't be a level. Weight in a distant band can pull a mark far out, and the centre too.", "Densities of states are of both spins, and are converged to about 5%, except beside narrow peaks and in dips. Those at the Fermi level are averaged over about 0.1 eV, so beside a steep edge they take in its tail.", "The rest of the states lies in shells that aren't named, such as most elements' outer s, or in no orbital, as between the atoms. Most metals' empty p shells aren't projected on, so their neighbours' counts and shares take in part of that weight.", "These states are calculated without spin–orbit coupling, which would split Te 5p."], "caution": "The crystal's structure or ground state is in some doubt; see the notes after the results.", "structure": {"cell": {"a": 7.503, "b": 8.727, "c": 10.627, "alpha": 69.1, "beta": 89.81, "gamma": 64.72}, "sites": [["Ni", "2i", 0.0728, 0.1012, 0.4318], ["Ni", "2i", 0.1285, -0.0013, 0.0906], ["Ni", "2i", 0.229, 0.7901, -0.0353], ["Ni", "2i", 0.3703, 1.0076, 0.9075], ["Ni", "2i", 0.4221, 0.8986, 0.5665], ["Nb", "2i", 0.1139, 0.0199, 0.7029], ["Nb", "2i", 0.384, 0.9841, 0.3018], ["Te", "2i", 0.0052, 0.2476, 0.8402], ["Te", "2i", 0.0018, 0.7318, 0.827], ["Te", "2i", 0.2442, 0.2618, 0.5027], ["Te", "2i", 0.254, 0.7363, 0.4951], ["Te", "2i", 0.4879, 0.2687, 0.1735], ["Te", "2i", 0.5043, 0.2367, 0.8405]], "relaxed_in": "r²SCAN", "starting_structure": "a calculated one from the Materials Project"}, "values": {"filled_shells": {"Ni 3d": {"electrons_per_atom": 8.9, "centre_eV": -1.88, "lower_mark_eV": -3.8, "upper_mark_eV": -0.6}, "Nb 4d": {"electrons_per_atom": 4.4, "centre_eV": -2.79, "lower_mark_eV": -6.9, "upper_mark_eV": -0.5}, "Te 5s": {"electrons_per_atom": 1.8, "centre_eV": -11.83, "lower_mark_eV": -12.7, "upper_mark_eV": -7.2}, "Te 5p": {"electrons_per_atom": 4.3, "centre_eV": -3.63, "lower_mark_eV": -5.7, "upper_mark_eV": -1.0}}, "states_at_the_fermi_level_per_eV_per_atom": 0.46, "mean_states_per_eV_per_atom_in_ranges_from_the_fermi_level": {"−1.5 to 0 eV": 1.24, "−0.3 to 0 eV": 0.74, "0 to 0.3 eV": 0.36, "0 to 1.5 eV": 0.51}, "shares_at_the_fermi_level_percent": {"Ni 3d": 52, "Te 5p": 24, "Nb 4d": 19, "Te 5s": 1, "the rest": 3}, "states_at_the_fermi_level_per_eV_per_atom_of_its_element": {"Ni 3d": 0.62, "Nb 4d": 0.58, "Te 5s": 0.007, "Te 5p": 0.24}}, "ground_state": {"method": "r²SCAN", "program": "our DFT code", "energy_above_hull_meV_per_atom": 28, "magnetic_order": "none"}, "notes_on_the_results": {"notes": ["Within 1.5 eV of the Fermi level the density of states, per eV and atom and averaged over about 0.1 eV, is highest (1.78) at −0.95 eV. It stays above half of that from −2.83 to −0.23 eV, which reaches beyond those 1.5 eV. Within 1.5 eV of the Fermi level it is lowest (0.068) at +0.60 eV.", "The remaining notes are on the crystal's structure and ground state.", "The crystal's relaxation moved far from the starting structure."]}, "run_times": {"this_property": ["Our DFT code, r²SCAN single point with density of states (26 atoms, 120 k-points, 630-point k-mesh for the density of states): 10 min on 16 vCPUs (Intel Xeon)."]}}